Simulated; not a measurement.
{"formula": "Sc4ZrPd", "space_group": "P4/mmm", "property": "orbital make-up of the electronic states", "method": {"name": "r²SCAN, with Löwdin's projections of the states", "program": "our DFT code", "known_error": "In our tests on 61 crystals, our DFT code and VASP agreed within 0.05 eV on a centre and 1 point on a share nine times in ten, but another choice of orbitals often changes a share by 10 to 60% of itself, and typically moves a centre by 0.1 eV, or by 0.3 for an early metal's d and 0.7 for a metal's p."}, "notes": ["Our DFT code projects the states on free atoms' orbitals, made orthogonal by Löwdin's method, and our own script averages over energy, so counts and shares are approximate.", "A shell's centre is the mean energy of the middle 80% of its filled states, over all its element's atoms, and its marks are the means around their 10% and 90% points. Its count includes its share of the bonds, so a formally empty shell has one too.", "Energies are from the Fermi level, and states are counted down to −12 eV, or −17 for Sc 3d and Zr 4d. A shell may have gaps between its marks, so its centre is a mean and needn't be a level. Weight in a distant band can pull a mark far out, and the centre too.", "Densities of states are of both spins, and are converged to about 5%, except beside narrow peaks and in dips. Those at the Fermi level are averaged over about 0.1 eV, so beside a steep edge they take in its tail.", "The rest of the states lies in shells that aren't named, such as most elements' outer s, or in no orbital, as between the atoms. Most metals' empty p shells aren't projected on, so their neighbours' counts and shares take in part of that weight.", "The d shell of Sc is wide enough to take in part of the neighbours' states, so its weight in the filled states and at the Fermi level can be too high.", "The remaining notes are on the crystal's structure and ground state.", "r²SCAN can give a metal moments that are too large, or that the real one lacks, and can choose the wrong order."], "caution": "The crystal's structure or ground state is in some doubt; see the notes after the results.", "values": {"filled_shells": {"Sc 3d": {"electrons_per_atom": 1.8, "centre_eV": -1.17, "lower_mark_eV": -3.4, "upper_mark_eV": -0.2}, "Zr 4d": {"electrons_per_atom": 3.3, "centre_eV": -1.08, "lower_mark_eV": -2.2, "upper_mark_eV": -0.2}, "Pd 4d": {"electrons_per_atom": 9.3, "centre_eV": -3.73, "lower_mark_eV": -4.4, "upper_mark_eV": -2.7}}, "states_at_the_fermi_level_per_eV_per_atom": 0.94, "mean_states_per_eV_per_atom_in_ranges_from_the_fermi_level": {"−1.5 to 0 eV": 1.03, "−0.3 to 0 eV": 1.19, "0 to 0.3 eV": 0.87, "0 to 1.5 eV": 1.35}, "shares_at_the_fermi_level_percent": {"Sc 3d": 55, "Zr 4d": 23, "Pd 4d": 3, "the rest": 20}, "states_at_the_fermi_level_per_eV_per_atom_of_its_element": {"Sc 3d": 0.78, "Zr 4d": 1.29, "Pd 4d": 0.15}}, "structure": {"cell": {"a": 3.341, "c": 11.91}, "sites": [["Sc", "2g", 0, 0, 0.3669], ["Sc", "2h", 0.5, 0.5, 0.1793], ["Zr", "1a", 0, 0, 0], ["Pd", "1d", 0.5, 0.5, 0.5]], "relaxed_in": "r²SCAN", "starting_structure": "a calculated one from the Alexandria database"}, "ground_state": {"method": "r²SCAN", "program": "our DFT code", "energy_above_hull_meV_per_atom": 78, "magnetic_order": "antiferromagnetic", "kind_of_order_is_decided_in_this_method": false}, "notes_on_the_results": {"notes": ["Within 1.5 eV of the Fermi level the density of states, per eV and atom and averaged over about 0.1 eV, is highest (1.80) at +1.45 eV. Within 1.5 eV of the Fermi level it is lowest (0.72) at the lower end of that range.", "The remaining notes are on the crystal's structure and ground state.", "The magnetic order is undecided, since the lowest states are too close to rank with confidence."]}, "run_times": {"this_property": ["Our DFT code, r²SCAN single point with density of states (6 atoms, 363 k-points, 2,400-point k-mesh for the density of states, spin-polarised): 43 s on 16 vCPUs (AMD EPYC)."]}}